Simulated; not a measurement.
{"formula": "Zr3TaC4", "space_group": "Pm-3m", "property": "orbital make-up of the electronic states", "method": {"name": "r²SCAN, with Löwdin's projections of the states", "program": "our DFT code", "known_error": "In our tests on 61 crystals, our DFT code and VASP agreed within 0.05 eV on a centre and 1 point on a share nine times in ten, but another choice of orbitals often changes a share by 10 to 60% of itself, and typically moves a centre by 0.1 eV, or by 0.3 for an early metal's d and 0.7 for a metal's p."}, "notes": ["Our DFT code projects the states on free atoms' orbitals, made orthogonal by Löwdin's method, and our own script averages over energy, so counts and shares are approximate.", "A shell's centre is the mean energy of the middle 80% of its filled states, over all its element's atoms, and its marks are the means around their 10% and 90% points. Its count includes its share of the bonds, so a formally empty shell has one too.", "Energies are from the Fermi level, and states are counted down to −17 eV. A shell may have gaps between its marks, so its centre is a mean and needn't be a level. Weight in a distant band can pull a mark far out, and the centre too.", "Densities of states are of both spins, and are converged to about 5%, except beside narrow peaks and in dips. Those at the Fermi level are averaged over about 0.1 eV, so beside a steep edge they take in its tail.", "The rest of the states lies in shells that aren't named, such as most elements' outer s, or in no orbital, as between the atoms. Most metals' empty p shells aren't projected on, so their neighbours' counts and shares take in part of that weight.", "These states are calculated without spin–orbit coupling, which would split Ta 5d."], "caution": "The crystal's structure or ground state is in some doubt; see the notes after the results.", "values": {"filled_shells": {"Zr 4d": {"electrons_per_atom": 2.8, "centre_eV": null, "lower_mark_eV": null, "upper_mark_eV": -1.8}, "Ta 5d": {"electrons_per_atom": 3.5, "centre_eV": null, "lower_mark_eV": null, "upper_mark_eV": -2.0}, "C 2p": {"electrons_per_atom": 3.3, "centre_eV": -3.41, "lower_mark_eV": -5.2, "upper_mark_eV": -1.6}}, "states_at_the_fermi_level_per_eV_per_atom": 0.2, "mean_states_per_eV_per_atom_in_ranges_from_the_fermi_level": {"−1.5 to 0 eV": 0.16, "−0.3 to 0 eV": 0.19, "0 to 0.3 eV": 0.22, "0 to 1.5 eV": 0.29}, "shares_at_the_fermi_level_percent": {"C 2p": 40, "Zr 4d": 36, "Ta 5d": 19, "the rest": 4}, "states_at_the_fermi_level_per_eV_per_atom_of_its_element": {"Zr 4d": 0.19, "Ta 5d": 0.31, "C 2p": 0.16}}, "structure": {"cell": {"a": 4.64}, "sites": [["Zr", "3c", 0, 0.5, 0.5], ["Ta", "1a", 0, 0, 0], ["C", "1b", 0.5, 0.5, 0.5], ["C", "3d", 0.5, 0, 0]], "relaxed_in": "r²SCAN", "starting_structure": "a calculated one, made by putting other elements into a structure from the Materials Project or the Crystallography Open Database and relaxing it with the learned potential PET-OMat"}, "ground_state": {"method": "r²SCAN", "program": "our DFT code", "energy_above_hull_meV_per_atom": 26, "magnetic_order": "none"}, "notes_on_the_results": {"notes": ["Part of Zr 4d lies far down, among the s bands, which pull its lower mark down to −10.2 eV, and can pull its centre too, which comes out at −4.04 eV, so neither is given as a value.", "Part of Ta 5d lies far down, among the s bands, which pull its lower mark down to −9.3 eV, and can pull its centre too, which comes out at −4.03 eV, so neither is given as a value.", "Within 1.5 eV of the Fermi level the density of states, per eV and atom and averaged over about 0.1 eV, is highest (0.36) at the upper end of that range. Within 1.5 eV of the Fermi level it is lowest (0.13) at −0.95 eV.", "The remaining notes are on the crystal's structure and ground state.", "Another structure of this formula, one from Alexandria in space group Cmmm, lies 25 meV per atom below the crystal."]}, "run_times": {"this_property": ["Our DFT code, r²SCAN single point with density of states (8 atoms, 8×8×8 k-mesh, 14×14×14 k-mesh for the density of states): 14 s on 4 vCPUs (AMD EPYC)."]}}